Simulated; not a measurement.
{"formula": "Ba5Au2Zn", "space_group": "I4/mcm", "property": "magnetic ground state among collinear orders", "method": {"name": "r²SCAN", "program": "dft", "known_error": "On metals with no moment on V to Ni or in an f shell in our tests, it told rightly whether a magnet has a net moment or is an antiferromagnet in 4 of 7, gave moments to 7 of 18 that have no magnetic order, and made weak magnets' moments several times too large. Its competing phases and elements may have used any of our builds. Put on one zero, their energies agreed within 0.13 meV per atom in nine of ten, but about one magnetic run in fifty ended in another state."}, "notes": ["The moments are spins alone, and a site's is that within a sphere whose radius is about 0.4 of its atom's shortest bond.", "The values with spin–orbit coupling rest on a further run, with no atom moved and the spins started along c. All the others leave it out.", "r²SCAN can give a metal moments that are too large, or that the real one lacks, and can choose the wrong order."], "caution": "Some of these results are doubtful; see the notes after them.", "values": {"magnetic_order": "ferromagnetic", "kind_of_order_is_decided_in_this_method": true, "net_moment_μB_per_formula_unit": 0.1, "magnetisation_T": 0.004, "site_moments_μB": {"Zn": 0.23}, "spin_polarisation_at_fermi_level_percent": -29, "with_spin_orbit": {"sizes_of_spin_moments_μB": {"Zn": 0.25}}, "without_it_on_the_same_k_points": {"sizes_of_spin_moments_μB": {"Zn": 0.24}}, "list_of_orders": [{"order": "parallel spins", "energy_meV_per_magnetic_atom": 0}, {"order": "spins opposed in none of the Zn–Zn pairs at 6.27 Å and all at 8.11 Å", "energy_meV_per_magnetic_atom": 12.8}, {"order": "spins opposed in 1/4 of the Zn–Zn pairs at 6.27 Å and all at 8.11 Å", "energy_meV_per_magnetic_atom": 25}, {"order": "parallel spins (0.3 μB on only half of the Zn)", "energy_meV_per_magnetic_atom": 38}]}, "structure": {"cell": {"a": 8.862, "c": 16.21}, "sites": [["Ba", "4c", 0, 0, 0], ["Ba", "16l", 0.1688, 0.6688, 0.1389], ["Au", "8h", 0.3757, 0.8757, 0], ["Zn", "4a", 0, 0, 0.25]], "relaxed_in": "r²SCAN", "starting_structure": "a calculated one from the Alexandria database"}, "ground_state": {"method": "r²SCAN", "program": "dft", "energy_above_hull_meV_per_atom": 27}, "notes_on_the_results": {"notes": ["By their coarse meshes of k-points, the list's energies can be several meV off.", "The polarisation is averaged over about 0.1 eV, and is negative since it favours the minority spin.", "This is the lowest state found from nine collinear starts. The list's distances and energies, per Zn, are from rougher runs with fewer k-points, on the structure relaxed from parallel spins. With the two compared states relaxed and with the full k-points, the best other state lies 11.6 meV per Zn higher. The list leaves out the state without moments, which lies at +51."]}}